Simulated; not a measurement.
{"formula": "GaAlP2", "space_group": "R3m", "property": "point defect", "of": {"defect": "interstitial P"}, "method": {"name": "r²SCAN supercell at one k-point, searched from several starting structures in PBEsol, corrected for its size, and set against HSE06's band edges", "program": "VASP 6.6.1, with our DFT code for the band edges and the permittivity, and pydefect 0.10.1 for the correction", "known_error": "This sort of defect wasn't checked systematically, but donors' levels deeper than 0.1 eV were 0.4 eV from measured ones on average, and anion vacancies' 0.6 eV; formation energies were 0.5 eV off for Schottky and Frenkel pairs, nearly all in halides, and a like calculation of neutral oxygen vacancies was 0.8 eV off."}, "notes": ["Charges from +3 to −3 were calculated, in a supercell of 48 atoms whose images lie 10.2 Å apart. There, at one mean-value k-point, away from Γ, VASP relaxed 23 defect structures with PBEsol, and then, with r²SCAN, the best at each charge that the defect held. A relaxation stops, often at its first step in the second functional, once it is predicted to gain under 4 meV more in the first or 8 meV in the second, and that gain is counted. One that runs out of steps may have up to 50 meV left. The size correction (after Kumagai and Oba) uses a static permittivity of 10.4 to 10.5 by axis.", "The remaining notes are on the crystal's structure and ground state.", "The gap in r²SCAN is typically 20 to 30% too narrow, by our tests."], "caution": "Some of these results are doubtful; see the notes after them.", "structure": {"cell": {"a": 3.866, "c": 18.936}, "sites": [["Ga", "3a", 0, 0, 0], ["Al", "3a", 0, 0, 0.4997], ["P", "3a", 0, 0, 0.125], ["P", "3a", 0, 0, 0.6249]], "relaxed_in": "r²SCAN", "starting_structure": "a guess, made by putting other elements into another crystal's structure, and relaxing or resizing it with learned potentials"}, "values": {"host_band_gap_eV": 2.26, "stable_charges": [2, 1, 0, -1], "transition_levels": [{"charges": "+2/+1", "above_valence_band_eV": 0.07, "below_conduction_band_eV": 2.19}, {"charges": "+1/0", "above_valence_band_eV": 0.8, "below_conduction_band_eV": 1.47}, {"charges": "0/-1", "above_valence_band_eV": 1.12, "below_conduction_band_eV": 1.14}], "formation_energy_with_fermi_level_at_valence_band_top_eV": {"+3": 2.89, "+2": 2.8, "+1": 2.86, "0": 3.66, "-1": 4.78}, "formation_energy_with_fermi_level_in_mid_gap_eV": 3.65, "growth_for_these_energies": {"favours_the_defect": "most", "chemical_potentials_from_elements_at_0_K_eV": {"P": 0.0}, "in_equilibrium_with": ["elemental P"]}, "opposite_growth": {"chemical_potentials_from_elements_at_0_K_eV": {"P": -1.05}, "in_equilibrium_with": ["elemental Ga", "solid AlP from the Materials Project"], "adds_to_formation_energy_eV": 1.05}, "unpaired_electrons": {"+2": 1, "+1": 0, "0": 1, "-1": 0}, "capture_of_a_carrier": {"charge_before": 0, "captures": "electron", "zero_phonon_line_eV": 1.14, "relaxation_energy_eV": 0.2, "mean_phonon_energy_meV": 41, "huang_rhys_factor": 4.9, "classical_barrier_to_nonradiative_capture_eV": 1.09, "emission_peak_if_radiative_eV": 0.94, "emission_width_at_300_K_eV": 0.26}}, "ground_state": {"method": "r²SCAN", "program": "our DFT code", "energy_above_hull_meV_per_atom": 3, "magnetic_order": "none"}, "notes_on_the_results": {"notes": ["Aligned by the mean electrostatic potential, HSE06's valence-band top lies 0.29 eV below r²SCAN's, and its conduction-band bottom 0.09 eV above r²SCAN's, whose gap is 1.89 eV with the supercell's settings. Unless it is said below, a deep level stays put while those edges move, so its depth changes by that edge's shift.", "At a charge of −1, it has 1 P at 2.16 Å, 1 Ga at 2.24 Å and 2 Al at 2.38 Å, and one P atom has moved 1.1 Å away from it. At a charge of 0, with one unpaired electron and 65% of the atoms' spin on two P, it has 1 P at 2.10 Å, 1 Ga at 2.27 Å and 2 Al at 2.46 Å, and one P atom has moved 1.1 Å away from it. At a charge of +1, it has 2 P at 2.17 to 2.24 Å and 1 Al at 2.22 Å, and one Al atom has moved 0.9 Å away from it. At a charge of +2, with one unpaired electron and 36% of the atoms' spin on one P, it has 3 P at 2.24 to 2.35 Å, 2 Al at 2.53 to 2.56 Å and 1 Ga at 2.55 Å.", "At a charge of +3 it or the atoms near it can rearrange, but the best such structure that was found misses being stable by 0.09 eV where it comes nearest: it has 4 P at 2.32 to 2.35 Å.", "These energies put the crystal 3 meV per atom above its competing phases of other formulas, which is within the functional's error, so it is taken as level with them, which narrows the chemical potentials' range or fixes them.", "At a charge of 0 the defect can capture an electron from the conduction-band bottom, which frees 1.14 eV. The atoms then move, by 1.1 amu^½ Å in mass-weighted distance, and give 0.20 eV to phonons, so the emission peaks at 0.94 eV. Of that relaxation, 0.05 eV is the correction for the cell's size, mostly for the ions' polarisation beyond it. The motion and its forces are only those within the cell. By the forces that set off that motion, the phonons' mean energy is 41 meV, and so the Huang–Rhys factor is 4.9. That makes the band 0.22 eV wide at half its height in the cold, and 0.26 eV at 300 K. The two states' parabolas cross 1.1 eV up, which is the classical barrier to capture without light. Any error in HSE06's gap passes into these energies. Stiff modes rule the phonons' mean energy, so the Huang–Rhys factor is a lower bound. In our tests in GaN, this method's emission peaks were 0.15 to 0.9 eV too low.", "That near the valence-band top, and at so high a charge, (+2/+1) may not lie in the gap at all, given the error of the correction for the cell's size.", "With the Fermi level at the valence-band top, the formation energy is 9.34 eV at a charge of −2 and 12.07 eV at −3. By these runs those charges are never stable, and in a larger cell the defect may not keep them.", "The size correction reaches 2.1 eV, so the energy at a charge of +3 is less sure. The level (+2/+1) lies inside r²SCAN's own valence band, and would leave the gap if it moved with that edge to HSE06's. Each charge's spin was chosen in PBEsol, at a k-point that splits degenerate levels, so a higher one may be the true one. Only its likeliest places were calculated, so a lower one may have been missed. Only the nearest neighbours are listed, so longer bonds may be left out."]}, "run_times": {"this_property": ["Our DFT code, r²SCAN single point (4 atoms, 108 k-points): 4 s on 4 vCPUs (AMD EPYC).", "Our DFT code, HSE06 single point with band energies (4 atoms, 108 k-points, bands at 1 k-point): 13 s on 16 vCPUs (AMD EPYC).", "Our DFT code, r²SCAN single point with band energies (4 atoms, 256 k-points, bands at 4 k-points): 3 s on 4 vCPUs (AMD EPYC).", "Our DFT code, r²SCAN DFPT Γ-point phonons, permittivity and Born charges with their ground state (4 atoms, 196 k-points, further k-points of its own for the field's response): 23 s on 4 vCPUs (AMD EPYC).", "pydefect, finite-size charge corrections, 35 runs: 1 to 3 s each on 4 vCPUs, summing to 63 s.", "Its runs, timed or not, include those on the perfect crystal, and any on an element, but not those behind its hull of competing phases."]}}